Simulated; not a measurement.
{"formula": "Sc2PtCuAl4", "space_group": "Amm2", "property": "orbital make-up of the electronic states", "method": {"name": "r²SCAN, with Löwdin's projections of the states", "program": "our DFT code", "known_error": "In our tests on 61 crystals, our DFT code and VASP agreed within 0.05 eV on a centre and 1 point on a share nine times in ten, but another choice of orbitals often changes a share by 10 to 60% of itself, and typically moves a centre by 0.1 eV, or by 0.3 for an early metal's d and 0.7 for a metal's p."}, "notes": ["Our DFT code projects the states on free atoms' orbitals, made orthogonal by Löwdin's method, and our own script averages over energy, so counts and shares are approximate.", "A shell's centre is the mean energy of the middle 80% of its filled states, over all its element's atoms, and its marks are the means around their 10% and 90% points. Its count includes its share of the bonds, so a formally empty shell has one too.", "Energies are from the Fermi level, and states are counted down to −12 eV, or −17 for Sc 3d and Al 3p. A shell may have gaps between its marks, so its centre is a mean and needn't be a level. Weight in a distant band can pull a mark far out, and the centre too.", "Densities of states are of both spins, and are converged to about 5%, except beside narrow peaks and in dips. Those at the Fermi level are averaged over about 0.1 eV, so beside a steep edge they take in its tail.", "The rest of the states lies in shells that aren't named, such as most elements' outer s, or in no orbital, as between the atoms. Most metals' empty p shells aren't projected on, so their neighbours' counts and shares take in part of that weight.", "The d shell of Sc is wide enough to take in part of the neighbours' states, so its weight in the filled states and at the Fermi level can be too high.", "These states are calculated without spin–orbit coupling, which would split Pt 5d."], "structure": {"cell": {"a": 6.662, "b": 4.14, "c": 9.721}, "sites": [["Sc", "2a", 0, 0, 0], ["Sc", "2b", 0.5, 0, 0.1455], ["Pt", "2a", 0, 0, 0.2817], ["Cu", "2b", 0.5, 0, 0.8668], ["Al", "4c", 0.2035, 0, 0.7132], ["Al", "4c", 0.3042, 0, 0.4356]], "relaxed_in": "r²SCAN", "starting_structure": "a calculated one from the Open Quantum Materials Database"}, "values": {"filled_shells": {"Sc 3d": {"electrons_per_atom": 1.9, "centre_eV": -2.06, "lower_mark_eV": -5.7, "upper_mark_eV": -0.3}, "Pt 5d": {"electrons_per_atom": 9.0, "centre_eV": -4.54, "lower_mark_eV": -5.9, "upper_mark_eV": -2.7}, "Cu 3d": {"electrons_per_atom": 9.7, "centre_eV": -4.0, "lower_mark_eV": -4.7, "upper_mark_eV": -3.2}, "Al 3p": {"electrons_per_atom": 2.4, "centre_eV": -3.37, "lower_mark_eV": -7.2, "upper_mark_eV": -0.8}}, "states_at_the_fermi_level_per_eV_per_atom": 0.28, "mean_states_per_eV_per_atom_in_ranges_from_the_fermi_level": {"−1.5 to 0 eV": 0.45, "−0.3 to 0 eV": 0.28, "0 to 0.3 eV": 0.28, "0 to 1.5 eV": 0.56}, "shares_at_the_fermi_level_percent": {"Sc 3d": 52, "Al 3p": 31, "Pt 5d": 4, "Cu 3d": 3, "the rest": 10}, "states_at_the_fermi_level_per_eV_per_atom_of_its_element": {"Sc 3d": 0.58, "Pt 5d": 0.098, "Cu 3d": 0.062, "Al 3p": 0.17}}, "ground_state": {"method": "r²SCAN", "program": "our DFT code", "energy_above_hull_meV_per_atom": 0, "magnetic_order": "none"}, "notes_on_the_results": {"notes": ["Within 1.5 eV of the Fermi level the density of states, per eV and atom and averaged over about 0.1 eV, is highest (0.94) at +0.90 eV. Within 1.5 eV of the Fermi level it is lowest (0.27) at +0.15 eV."]}, "run_times": {"this_property": ["Our DFT code, r²SCAN single point with density of states (8 atoms, 486 k-points, 2,890-point k-mesh for the density of states): 37 s on 16 vCPUs (AMD EPYC)."]}}